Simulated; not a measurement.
{"formula": "Pb5(PO4)3Cl", "space_group": "P6_3/m", "property": "the electronic and static permittivities, Born charges and optical vibrations at Γ", "method": {"name": "the dielectric response, starting from the crystal as relaxed in r²SCAN", "program": "our DFT code", "run_in": "r²SCAN", "as_run": ["Our DFT code calculated the response to a field and the vibrations at Γ by perturbation theory in r²SCAN, for the relaxed crystal."], "by_quantity": ["birefringence: r²SCAN, of the electrons alone, at long wavelengths; in size", "refractive index: r²SCAN, of the electrons alone, at long wavelengths"], "in_general": "Perturbation theory gives the electronic permittivity and, except in most magnets, the Born charges. Where it can't take the ground state's functional, another stands in. Harmonic vibrations give the ions' part. Against measurements, r²SCAN's electronic permittivity was typically 5% off (HSE06's 2%), at worst 31% high or 66% low, and the top frequency 3%. Across 120 crystals, r²SCAN's static permittivity was typically 4% off below 20, and 21% above. Our DFT code gives the electrons' response and force constants. A repeat uses VASP. Our own scripts take slopes where runs give only forces or Berry phases, impose symmetry and sum rules, find the modes, and apply Gonze and Lee's formulas."}, "notes": ["Our DFT code calculated the response to a field and the vibrations at Γ by perturbation theory in r²SCAN, for the relaxed crystal."], "caution": "Some of these results are doubtful; see the notes after them.", "values": {"electronic_permittivity": 4.09, "static_permittivity": null, "refractive_index": 2.022, "birefringence": 0.0, "lowest_optical_vibration_at_Γ_in_cm⁻¹": -34, "highest_vibration_at_Γ_without_the_longitudinal_shift_in_cm⁻¹": 1083, "highest_vibration_at_Γ_with_the_longitudinal_shift_in_cm⁻¹": 1083}, "structure": {"cell": {"a": 10.041, "c": 7.312}, "sites": [["Pb", "4f", "1/3", "2/3", 0.0053], ["Pb", "6h", 0.257, 0.0108, 0.25], ["P", "6h", 0.4108, 0.3778, 0.25], ["O", "6h", 0.1417, 0.6549, 0.25], ["O", "6h", 0.5279, 0.1186, 0.25], ["O", "12i", 0.0889, 0.3612, 0.5798], ["Cl", "2b", 0, 0, 0]], "relaxed_in": "r²SCAN", "starting_structure": "a measured one from the Crystallography Open Database"}, "notes_on_the_results": {"notes": ["Electronic permittivity ε∞, with the ions held: 4.09 in the plane of a and b and 4.09 along c, with a mean of 4.09. Well below the gap and above the vibrations, the mean gives a refractive index of 2.022, and the birefringence is 0.000.", "Born charges in e, as means over directions, with their range over an element's sites: Pb +3.46 to +3.48, P +3.71, O −2.35 to −2.17, Cl −1.82.", "The static permittivity is too unsure to count as a result. A vibration at Γ is imaginary, at 34i cm⁻¹, so in r²SCAN the crystal would distort, unless zero-point motion or heat holds it. The ions' response holds only at a minimum. Moving the atoms along the vibration at 34i cm⁻¹ would lower the space group to P6_3. From the electrons and the real vibrations alone, the static permittivity would be 23.8 in the plane of a and b and 32.1 along c, with a mean of 26.6.", "Optical vibrations at Γ, without the longitudinal shift, run from 34i to 1083 cm⁻¹, and number 123. The lowest one's kinetic energy is 55% Pb, 34% O and 10% P, and the highest one's 55% O and 45% P. With the field that a long polar wave brings, the polar vibrations reach 1081 cm⁻¹ at most, so the highest frequency is still the 1083 of one that isn't polar.", "By site, the lowest vibration's kinetic energy is 44% Pb2, 32% O3, 11% Pb1 and 10% P."], "on_the_method": {"caveats": ["The static permittivity is too unsure to count as a result. A vibration at Γ is imaginary, at 34i cm⁻¹, so in r²SCAN the crystal would distort, unless zero-point motion or heat holds it."]}}, "run_times": {"this_calculation": ["Our DFT code, r²SCAN DFPT Γ-point phonons, permittivity and Born charges with their ground state (42 atoms, 36 k-points, further k-points of its own for the field's response): 3.4 min on 16 vCPUs (AMD EPYC)."]}}